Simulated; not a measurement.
{"formula": "Zr3AuC2", "space_group": "P6_3/mmc", "property": "magnetic ground state among collinear orders", "method": {"name": "r²SCAN", "program": "dft", "known_error": "On metals with no moment on V to Ni or in an f shell in our tests, it told rightly whether a magnet has a net moment or is an antiferromagnet in 4 of 7, gave moments to 7 of 18 that have no magnetic order, and made weak magnets' moments several times too large. Its competing phases and elements may have used any of our builds. Put on one zero, their energies agreed within 0.13 meV per atom in nine of ten, but about one magnetic run in fifty ended in another state."}, "notes": ["The moments are spins alone, and a site's is that within a sphere whose radius is about 0.4 of its atom's shortest bond.", "A label such as Zr2 counts that element's sites, in the structure's order.", "The values with spin–orbit coupling rest on a further run, with no atom moved and the spins started along c. All the others leave it out."], "caution": "Some of these results are doubtful; see the notes after them.", "values": {"magnetic_order": "ferromagnetic", "kind_of_order_is_decided_in_this_method": false, "net_moment_μB_per_formula_unit": 0.6, "magnetisation_T": 0.074, "site_moments_μB": {"Zr2": 0.06, "Au": 0.05}, "spin_polarisation_at_fermi_level_percent": -24, "with_spin_orbit": {"net_spin_moment_μB_per_formula_unit": 0.44}, "without_it_on_the_same_k_points": {"net_spin_moment_μB_per_formula_unit": 0.63}, "list_of_orders": [{"order": "parallel spins", "energy_meV_per_magnetic_atom": 0}, {"order": "no moments", "energy_meV_per_magnetic_atom": 3.2}]}, "structure": {"cell": {"a": 3.357, "c": 19.318}, "sites": [["Zr", "2a", 0, 0, 0], ["Zr", "4f", "1/3", "2/3", 0.135], ["Au", "2b", 0, 0, 0.25], ["C", "4f", "1/3", "2/3", 0.5729]], "relaxed_in": "r²SCAN", "starting_structure": "a calculated one from the Open Quantum Materials Database"}, "ground_state": {"method": "r²SCAN", "program": "dft", "energy_above_hull_meV_per_atom": 19}, "notes_on_the_results": {"notes": ["By their coarse meshes of k-points, the list's energies can be several meV off.", "The polarisation is averaged over about 0.1 eV, and is negative since it favours the minority spin.", "The magnetic order is undecided, since the lowest states are too close to rank with confidence. One of them has no moments, and the values are for another. DFT often gives a metal weak moments that the real one lacks, so this one's may not be real.", "No state is clearly lower than this one, of those found from seven collinear starts. The list's distances and energies, per magnetic atom, are from rougher runs with fewer k-points, on the structure relaxed from parallel spins. With the two compared states relaxed and with the full k-points, the best other state lies 1.9 meV per magnetic atom higher. Most of the moment lies outside the spheres of the atoms that count as magnetic, so these energies aren't couplings between those atoms' spins. One rougher run, whose opposed spins are slight within the atomic spheres, ended 2.4 meV per magnetic atom above parallel spins, and isn't counted among the other states. The atoms that count as magnetic here are 2/3 of the Zr and all of the Au."]}}